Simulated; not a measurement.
{"formula": "La(SO4)Br", "space_group": "C2/m", "property": "band gap", "method": {"name": "HSE06, without phonons or spin–orbit coupling, but for the values that name the coupling", "program": "dft", "known_error": "In our tests on crystals other than halides to which it gave 4 to 6 eV, HSE06 missed 14 measured band gaps by 0.4 eV on average, nearly always too narrow, and 28 edges of absorption by as much, either way."}, "notes": ["HSE06's band edges were sought on its k-mesh, at points where the ground state's bands lie at or near their edges, and where its own levels pointed to a narrower gap. So a place that symmetry doesn't fix is usually taken from those bands, and is only rough.", "Coordinates of k are in the reciprocal axes of the conventional cell."], "structure": {"cell": {"a": 10.284, "b": 7.167, "c": 6.745, "beta": 103.1}, "sites": [["La", "4i", 0.2388, 0, 0.1549], ["S", "4i", 0.3673, 0, 0.7446], ["Br", "4i", 0.0298, 0, 0.7561], ["O", "4i", 0.2973, 0, 0.5301], ["O", "4i", 0.4888, 0, 0.2339], ["O", "8j", 0.1755, 0.3357, 0.1473]], "relaxed_in": "r²SCAN", "starting_structure": "a calculated one from the Alexandria database"}, "values": {"band_gap_eV": 4.81, "gap_type": "direct", "valence_top_at": "near k = (0, 0.67, 0)", "conduction_bottom_at": "near k = (0, 0.67, 0)", "least_direct_gap_eV": 4.81, "band_gap_with_spin_orbit_eV": 4.76}, "ground_state": {"method": "r²SCAN", "program": "dft", "energy_above_hull_meV_per_atom": 25, "band_gap_eV": 3.27, "magnetic_order": "none"}, "notes_on_the_results": {"notes": ["The valence bands are as high at the zone-boundary point k = (1, 0, 0), to within 0.01 eV.", "The gap with spin–orbit coupling is HSE06's, less the 0.05 eV that the coupling takes from the gap in r²SCAN on this structure."]}, "run_times": {"this_property": ["HSE06 single point with band energies (14 atoms, 3×3×3 k-mesh, bands at 9 k-points): 16 s on 16 vCPUs (Intel Xeon).", "r²SCAN+SOC single point with band energies (14 atoms, 48 k-points, with a search for the band edges over many further k-points): 25 s on 16 vCPUs (Intel Xeon).", "Together these used 11 vCPU-minutes.", "Of these, the runs added for a study of the band edges with spin–orbit coupling (methods run: r²SCAN+SOC) used 6.7 vCPU-minutes.", "A calculation may also rest on runs that weren't added for it."]}}